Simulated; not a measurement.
{"property": "formation energy and charge levels of a defect in a 2D semiconductor or insulator", "host": "monolayer h-BN (honeycomb)", "formula": "BN", "defect": "an adatom of Ge", "symbol": "Ge_ad", "series": ["Adatoms on monolayer h-BN, with what is put in changing", "Monolayers with Ge as an adatom, with the host changing"], "method": "Plane-wave PAW DFT in our DFT code, on a free-standing monolayer that repeats only in its plane, with no symmetry and no vibrations. r²SCAN+rVV10 made 110 rough relaxations in a cell of 50 sites at one k-point, from different sites, remade bonds, random moves and net spins, and from the lowest neutral shapes among 120 relaxations in the learned potential PET-MAD and in another. r²SCAN+rVV10 relaxed the lowest few at each charge in the main cell of 162 sites at Γ, and HSE06, which has no dispersion here, relaxed the lowest few of those, and each charge's shape at the next. r²SCAN+rVV10 also tried HSE06's lowest. rev-vdW-DF2 relaxed only r²SCAN+rVV10's lowest, or failing that HSE06's. Each of these three functionals has its own lattice, which is held. Forces were brought under 0.025 eV/Å. The charges from −2 to +2 were tried. The screened hybrid is a single point on HSE06's structure. It is r²SCAN with a share of exact exchange that follows the sheet's calculated screening, from 18% at short range to 100% at long range. Spin–orbit coupling is only in the values that name it, which are single points with any moment along the normal. Each listed charge's lowest state in the main cell was tested by our DFT code's search for lower electronic states. A charged cell is corrected to a lone defect by our own form of the dielectric-slab correction (after Komsa and others, Phys. Rev. X 4, 031044), with r²SCAN+rVV10's static polarisabilities and the far atoms' potentials.", "lab_check_and_known_error": "This kind missed its lab check for levels, sites and ionisation energies, and passed it for the type of doping. The levels were measured by tunnelling in Mo and W dichalcogenides on substrates, while these sheets are free, and are themselves uncertain by 0.1 to 0.35 eV. With spin–orbit shifts added, HSE06's one-electron levels missed 21 measured depths by 0.30 eV on average (14% of the gap, against a mark of 10%), mostly by being shallower, and ordered 87% of clearly different pairs rightly. Its charge transition levels missed 12 by 0.29 eV (15%), the screened hybrid's by 0.27 (14%), and both ordered only 55% rightly. HSE06 had the measured type of doping in 24 of 26 cases, and the site, shape or spin in 10 of 14, some of them measured on thicker crystals, and two hosts' ionisation energies missed by 3% on average. Before doubtful measurements were set aside those were 25 of 29, 10 of 15 and, for three hosts, 6%. No formation energy was checked against a measurement. In r²SCAN+rVV10, and mostly in Mo and W dichalcogenides, a cell about twice as large moved formation energies and levels by 0.02 eV on average (under 1% of the mean energy or gap), though a shallow carrier's can move by 0.2. In that functional VASP repeated 49 formation energies to 0.02 eV on average (0.7% of their mean size), and 99 levels to under 0.01 eV (0.3% of the gap). In 59 cases from across this kind, a search with three times the starts found an HSE06 state that was over 0.1 eV lower (4% of a typical gap) at 10 of 195 charges, by up to 0.85 eV, though at none in a Mo or W dichalcogenide.", "definitions": "A defect counts as named while its guests stay near their sites and no other atom leaves its own by most of a bond. Other defects of the same atoms, such as swaps, weren't searched in full. Charge transition levels are thermodynamic, between the lowest shapes and spins found at each charge, and include the weakly screened energy of charging a sheet in vacuum. Of the band gaps, only the screened hybrid's and G₀W₀'s have that energy too, so a level just beyond another method's edge (a negative depth) can be inside a free sheet's gap. The screened hybrid's depths can be a few tenths of an eV too large, as its gap is mostly wider than G₀W₀'s and lacks spin–orbit coupling. A substrate or a dielectric would narrow the gap, and make donors and acceptors shallower. A carrier spreads over the cell if its mean weight on the outer half of the atoms is over 60% of that on all. A charge that is only such a carrier isn't counted, and a method that doesn't hold a charge has no value for its levels. A defect that is positive at mid-gap acts as a donor, and one that is negative as an acceptor, while a neutral one may still be a deep trap. There two charges are given where a level lies within 0.1 eV, and a neutral defect's spread carrier counts as given up. The screening length is 2π times the in-plane polarisability. One-electron levels are Kohn–Sham eigenvalues above that method's valence band, aligned by the far atoms with no charge correction. They're among the ten bands on either side of the last filled one, less those that spread over the cell. Without spin or spin–orbit coupling each holds two electrons. HSE06's solid reservoirs have r²SCAN+rVV10's cells, which are scaled to its own minimum unless they hold layers, chains or molecules. In a limit that is rich in one of the host's elements, the monolayer sets the other's, and no further compound is considered. A method in which the monolayer is unstable against its elements has no such limits. Heights count from the bent sheet, and nearest atoms are in Å from the defect's middle, with z along the normal. Moments are Hirshfeld's. A small v is a vacancy.", "notes": ["The bottom of this sheet's conduction band is a weakly bound state near the vacuum level, so depths from it are less sure.", "Ge_ad(-1) has its shortest bond at 3.32 Å in r²SCAN+rVV10, which has dispersion, against HSE06's 3.55.", "At the charge -2, HSE06 didn't hold a further electron at the defect."], "host_values": {"lattice_constants_Å": {"HSE06": [2.495], "r²SCAN+rVV10": [2.499], "rev-vdW-DF2": [2.509]}, "bonds_in_HSE06_Å": {"B–N": [1.44]}, "band_gap_eV": {"HSE06": 5.67, "screened hybrid": 7.72, "r²SCAN+rVV10": 5.21, "rev-vdW-DF2": 4.36, "r²SCAN+rVV10 with spin–orbit coupling": 5.21, "G₀W₀ from r²SCAN, on HSE06's structure": 7.34}, "valence_band_from_the_vacuum_eV": {"HSE06": -6.57, "screened hybrid": -7.85, "r²SCAN+rVV10": -6.04, "rev-vdW-DF2": -5.97, "r²SCAN+rVV10 with spin–orbit coupling": -6.04}, "static_screening_length_in_r²SCAN+rVV10_Å": 8.6, "formation_energy_eV_per_formula_unit": {"HSE06": -2.67, "r²SCAN+rVV10": -2.69, "rev-vdW-DF2": -2.55}}, "formation_energy_when_neutral_eV": {"from diamond-structure Ge": {"HSE06": 3.37, "r²SCAN+rVV10": 3.39, "rev-vdW-DF2": 3.18}}, "energy_released_as_the_free_neutral_atom_joins_the_sheet_eV": {"HSE06": 0.36, "r²SCAN+rVV10": 0.67, "rev-vdW-DF2": 0.64}, "charge_with_the_Fermi_level_at_mid_gap": {"HSE06": "0", "screened hybrid": "0", "r²SCAN+rVV10": "0", "rev-vdW-DF2": "0"}, "charges_stable_within_the_gap": {"HSE06": [1, 0, -1], "screened hybrid": [1, 0, -1]}, "charge_transition_levels": [{"transition": "(+2/+1)", "from_the_vacuum_eV": {"HSE06": -7.87, "screened hybrid": -8.05, "r²SCAN+rVV10": -7.86, "rev-vdW-DF2": -7.85, "r²SCAN+rVV10 with spin–orbit coupling": -7.86}, "above_the_valence_band_eV": {"HSE06": -1.31, "screened hybrid": -0.2, "r²SCAN+rVV10": -1.82, "rev-vdW-DF2": -1.87, "r²SCAN+rVV10 with spin–orbit coupling": -1.82}, "below_the_conduction_band_eV": {"HSE06": 6.97, "screened hybrid": 7.92, "r²SCAN+rVV10": 7.02, "rev-vdW-DF2": 6.24, "r²SCAN+rVV10 with spin–orbit coupling": 7.02}}, {"transition": "(+1/0)", "from_the_vacuum_eV": {"HSE06": -5.35, "screened hybrid": -5.51, "r²SCAN+rVV10": -5.37, "rev-vdW-DF2": -5.39, "r²SCAN+rVV10 with spin–orbit coupling": -5.37}, "above_the_valence_band_eV": {"HSE06": 1.22, "screened hybrid": 2.34, "r²SCAN+rVV10": 0.67, "rev-vdW-DF2": 0.58, "r²SCAN+rVV10 with spin–orbit coupling": 0.67}, "below_the_conduction_band_eV": {"HSE06": 4.45, "screened hybrid": 5.38, "r²SCAN+rVV10": 4.54, "rev-vdW-DF2": 3.78, "r²SCAN+rVV10 with spin–orbit coupling": 4.53}}, {"transition": "(0/-1)", "from_the_vacuum_eV": {"HSE06": -1.6, "screened hybrid": -1.67, "r²SCAN+rVV10": -1.64, "rev-vdW-DF2": -1.8, "r²SCAN+rVV10 with spin–orbit coupling": -1.65}, "above_the_valence_band_eV": {"HSE06": 4.97, "screened hybrid": 6.18, "r²SCAN+rVV10": 4.4, "rev-vdW-DF2": 4.18, "r²SCAN+rVV10 with spin–orbit coupling": 4.4}, "below_the_conduction_band_eV": {"HSE06": 0.7, "screened hybrid": 1.54, "r²SCAN+rVV10": 0.81, "rev-vdW-DF2": 0.19, "r²SCAN+rVV10 with spin–orbit coupling": 0.81}}], "agreement_of_the_methods": "HSE06, r²SCAN+rVV10 and rev-vdW-DF2 agree on the sign of the formation energy from the elements, and span 0.21 eV, or 6% of the largest. HSE06, screened hybrid, r²SCAN+rVV10 and rev-vdW-DF2 agree on its charge at mid-gap. From the vacuum, the 4 functionals' (+2/+1) levels span 0.20 eV, or 4% of HSE06's gap. From the vacuum, the 4 functionals' (+1/0) levels span 0.16 eV, or 3% of HSE06's gap. From the vacuum, the 4 functionals' (0/-1) levels span 0.20 eV, or 4% of HSE06's gap.", "states": [{"charge": 2, "method": "HSE06", "net_spin_μB": 0, "structure": "One Ge lies 1.81 Å from the sheet's middle plane, in a hollow, with 3 N at 2.22 Å and 3 B at 2.42 Å.", "Bader_charges_e": ["Ge +1.24"], "one_electron_levels_in_the_gap_eV": {"HSE06": ["1.70 (×2): empty, 65% on Ge, 24% on N, 11% on B", "3.27: empty, 53% on Ge, 24% on N, 23% on B", "4.08 (×2): empty, 65% on B, 26% on N, 9% on Ge", "4.67: empty, 57% on B, 37% on N, 6% on Ge", "5.08 (×2): empty, 74% on B, 25% on N", "5.56: empty, 56% on B, 30% on N, 14% on Ge"], "r²SCAN+rVV10 with spin–orbit coupling": ["0.86 (×2): empty", "0.98 (×2): empty", "2.62 (×2): empty", "3.37 (×4): empty", "4.06 (×2): empty", "4.34 (×4): empty", "4.87 (×2): empty", "4.92 (×2): empty"]}, "charge_correction_eV": 3.7, "nearest_atoms": ["Ge 0.00 0.00 1.88", "N 1.23 0.71 0.18", "N -1.23 0.71 0.18", "N 0.00 -1.42 0.18", "B 1.30 -0.75 -0.02", "B 0.00 1.50 -0.02", "B -1.30 -0.75 -0.02"]}, {"charge": 1, "method": "HSE06", "net_spin_μB": 1, "structure": "One Ge lies 2.14 Å from the sheet's middle plane, in a hollow, with 2 N at 2.33 Å and 1 B at 2.36 Å. The sheet bends by 0.2 Å across the cell.", "largest_moments_μB": ["Ge 0.78"], "Bader_charges_e": ["Ge +0.68"], "one_electron_levels_in_the_gap_eV": {"HSE06": ["0.47: up, filled, 74% on Ge, 17% on N, 9% on B", "2.86: up, empty, 75% on Ge, 17% on N, 9% on B", "3.67: up, empty, 59% on Ge, 22% on N, 19% on B", "5.20: up, empty, 59% on B, 28% on N, 12% on Ge", "5.27: up, empty, 71% on B, 26% on N", "5.63 (×2): up, empty, 65% on B, 31% on N", "2.82: down, empty, 69% on Ge, 17% on N, 15% on B", "3.18: down, empty, 75% on Ge, 16% on N, 9% on B", "3.98: down, empty, 56% on Ge, 22% on B, 22% on N", "5.30 (×2): down, empty, 64% on B, 28% on N, 8% on Ge", "5.64: down, empty, 75% on B, 25% on N"], "r²SCAN+rVV10 with spin–orbit coupling": ["0.33: filled", "2.09: empty", "2.15: empty", "2.42: empty", "2.97: empty", "3.33: empty", "4.53 (×3): empty", "4.65: empty", "4.88 (×2): empty", "4.97: empty", "5.04: empty", "5.10 (×2): empty"]}, "charge_correction_eV": 0.94, "nearest_atoms": ["Ge 0.00 0.00 2.30", "N 0.69 1.01 0.32", "N -0.54 -1.11 0.32", "B 0.73 -0.43 0.10", "B -0.58 1.77 0.13", "B -1.83 -0.40 0.14"]}, {"charge": 0, "method": "HSE06", "net_spin_μB": 2, "structure": "One Ge lies 2.53 Å from the sheet's middle plane, in line with a site of N along the normal, with 1 N at 2.40 Å. The sheet bends by 0.2 Å across the cell.", "largest_moments_μB": ["Ge 1.64"], "Bader_charges_e": ["Ge +0.02"], "one_electron_levels_in_the_gap_eV": {"HSE06": ["2.24 (×2): up, filled, 82% on Ge, 10% on N, 8% on B", "4.92: up, empty, 74% on Ge, 15% on N, 11% on B", "4.75 (×2): down, empty, 67% on Ge, 18% on B, 14% on N", "5.50: down, empty, 63% on Ge, 19% on N, 18% on B"], "r²SCAN+rVV10 with spin–orbit coupling": ["1.97: filled", "2.08: filled", "4.01: empty", "4.11: empty", "4.33: empty", "4.96: empty"]}, "nearest_atoms": ["Ge 0.00 0.00 2.69", "N 0.01 -0.01 0.29", "B 1.28 0.72 0.18", "B -1.25 0.72 0.17", "B 0.01 -1.47 0.18"], "next_states_found": [{"higher_by_eV": {"HSE06": 0.89}, "net_spin_μB": 0, "structure": "One Ge lies 2.19 Å from the sheet's middle plane, leaning from its nearest atom, with 1 B at 2.18 Å. The sheet bends by 0.3 Å across the cell."}]}, {"charge": -1, "method": "HSE06", "net_spin_μB": 3, "structure": "One Ge lies 3.57 Å from the sheet's middle plane, in line with a site of B along the normal, with 1 B at 3.55 Å. No covalent bond's length joins the Ge to the sheet.", "largest_moments_μB": ["Ge 2.66", "B 0.05"], "Bader_charges_e": ["Ge -0.83"], "one_electron_levels_in_the_gap_eV": {"HSE06": ["0.18 (×2): up, filled, 88% on N, 12% on B", "4.70: up, filled, 84% on Ge, 8% on B, 8% on N", "4.75 (×2): up, filled, 91% on Ge, 5% on B", "0.19 (×2): down, filled, 88% on N, 12% on B"], "r²SCAN+rVV10 with spin–orbit coupling": ["0.21 (×4): filled", "4.19: filled", "4.23: filled", "4.28: filled"]}, "charge_correction_eV": 1.14, "nearest_atoms": ["Ge 0.00 0.00 3.46", "B 0.00 0.00 -0.09", "N 1.25 -0.72 -0.15", "N 0.00 1.44 -0.15", "N -1.25 -0.72 -0.15"], "next_states_found": [{"higher_by_eV": {"HSE06": 0.05}, "net_spin_μB": 1, "structure": "One Ge lies 2.32 Å from the sheet's middle plane, leaning from its nearest atom, with 1 B at 2.19 Å. The sheet bends by 0.5 Å across the cell."}]}], "lowest_neutral_shapes_of_the_search": [{"method": "r²SCAN+rVV10, roughly, in the small cell", "above_the_lowest_eV": 0.0, "net_spin_μB": 2, "structure": "One Ge lies 2.48 Å from the sheet's middle plane, in line with a site of N along the normal, with 1 N at 2.36 Å."}, {"method": "r²SCAN+rVV10, roughly, in the small cell", "above_the_lowest_eV": 0.92, "net_spin_μB": 0, "structure": "One Ge lies 2.20 Å from the sheet's middle plane, bridging two atoms, with 1 N at 2.15 Å and 1 B at 2.24 Å. The sheet bends by 0.2 Å across the cell."}, {"method": "r²SCAN+rVV10, roughly, in the small cell", "above_the_lowest_eV": 0.93, "net_spin_μB": 0, "structure": "One Ge lies 2.17 Å from the sheet's middle plane, leaning from its nearest atom, with 1 B at 2.16 Å. The sheet bends by 0.2 Å across the cell."}], "run_times": ["r²SCAN+rVV10 single point in our DFT code (50 atoms): 9 s on 4 vCPUs (AMD EPYC).", "r²SCAN+rVV10 rough relaxations of the search, up to eight in turn, in our DFT code, 22 runs (51 atoms): 34 to 1,728 s each on 4 vCPUs (AMD EPYC 9755).", "relaxations with a learned potential, and not DFT (51 atoms): 9 s on one shared H100.", "relaxations with the learned potential PET-MAD, and not DFT (51 atoms): 93 s on 16 vCPUs (Intel Xeon).", "r²SCAN+rVV10 single point in our DFT code, 6 runs (162 to 163 atoms): 28 to 156 s each on 16 vCPUs (AMD EPYC, AMD EPYC 9755, Intel Xeon 6975P-C, Intel Xeon Platinum 8488C).", "r²SCAN+rVV10 relaxation in our DFT code, 10 runs (163 atoms): 123 to 13,332 s each on 16 vCPUs (AMD EPYC 9755, Intel Xeon 6975P-C).", "HSE06 single point in our DFT code (162 atoms): 16 s on one H200.", "HSE06 relaxation in our DFT code, 12 runs (163 atoms): 15 to 83 s each on one H100.", "HSE06 search for a lower electronic state in our DFT code, 5 runs (163 atoms): 29 to 37 s each on one H100.", "r²SCAN+rVV10 search for a lower electronic state in our DFT code, 5 runs (163 atoms): 182 to 337 s each on 16 vCPUs (AMD EPYC 9755, Intel Xeon 6975P-C, Intel Xeon Platinum 8488C).", "screened hybrid single point in our DFT code (162 atoms): 33 s on one H200.", "screened hybrid single point with a search for a lower electronic state in our DFT code, 4 runs (163 atoms): 39 to 108 s each on one H100.", "rev-vdW-DF2 single point in our DFT code (162 atoms): 27 s on 16 vCPUs (AMD EPYC).", "rev-vdW-DF2 relaxation with a search for a lower electronic state in our DFT code, 4 runs (163 atoms): 171 to 1,003 s each on 16 vCPUs (Intel Xeon 6975P-C, Intel Xeon Platinum 8175M).", "r²SCAN+rVV10 spin–orbit single point in our DFT code (162 atoms): 14 s on one H200.", "r²SCAN+rVV10 spin–orbit single point with a search for a lower electronic state in our DFT code, 4 runs (163 atoms): 12 to 28 s each on one H100."]}